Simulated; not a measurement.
{"series": "Exchange of NMe2 in Ge(NMe2)4 with a co-reactant, in the gas", "what_changes": "the co-reactant", "about": "These values are gathered from the members' own records, and the series may have further members that aren't given here. A pair of members is compared in the methods that have both. The methods disagree on it if two put it in opposite orders, each by more than any stated margin, and it's otherwise too close to tell if one is within that margin. Signs are counted likewise. A percentage is null where the mean size is within the margin. Agreement between methods doesn't show that they're right.", "quantities": [{"quantity": "the reaction's enthalpy at 298 K, in kJ/mol", "methods_and_checks": ["Single points, in Gaussian bases, on PBE0-D3(BJ) structures, with shared vibrational and spin–orbit terms. CCSD(T) is in a triple-zeta basis, with MP2's correction to quadruple zeta. A member may never have been made. The check that follows covers only the members that are marked as within it. On 30 measured exchange enthalpies (nearly all the mean, per ligand, of replacing all of a centre's halides, methyls or hydrides with HF or water), ωB97M-V is off by a mean of 5 kJ/mol (11%), and passes the marks that were set beforehand."], "members": [{"member": "HF, which leaves F on the centre and gives H–NMe2", "ωB97M-V": -59.2, "PBE0-D3(BJ)": -58.0, "r²SCAN-D4": -67.0, "ωB97M(2)": -58.2, "CCSD(T)": -51.2}, {"member": "NH3, which leaves NH2 on the centre and gives H–NMe2", "ωB97M-V": 5.0, "PBE0-D3(BJ)": 2.9, "r²SCAN-D4": 2.7, "ωB97M(2)": 5.1, "CCSD(T)": 6.1}, {"member": "H2O, which leaves OH on the centre and gives H–NMe2", "ωB97M-V": -20.4, "PBE0-D3(BJ)": -20.8, "r²SCAN-D4": -26.1, "ωB97M(2)": -20.9, "CCSD(T)": -17.5}, {"member": "H2S, which leaves SH on the centre and gives H–NMe2", "ωB97M-V": -30.4, "PBE0-D3(BJ)": -40.3, "r²SCAN-D4": -36.7, "ωB97M(2)": -30.9, "CCSD(T)": -27.4}], "agreement": {"margin": 4.0, "all methods": {"on_each_member's_sign": {"agree": 3, "disagree": 0, "too_close_to_tell": 1}, "on_each_pair's_order": {"agree": 6, "disagree": 0}}, "PBE0-D3(BJ) against ωB97M-V": {"on_each_member's_sign": {"agree": 3, "disagree": 0, "too_close_to_tell": 1}, "on_each_pair's_order": {"agree": 6, "disagree": 0}, "mean_difference": -2.8, "mean_absolute_difference_as_percent_of_the_mean_size": 11.8, "mean_absolute_difference_in_changes_between_members_as_percent_of_their_mean_size": 17.3}, "r²SCAN-D4 against ωB97M-V": {"on_each_member's_sign": {"agree": 3, "disagree": 0, "too_close_to_tell": 1}, "on_each_pair's_order": {"agree": 6, "disagree": 0}, "mean_difference": -5.53, "mean_absolute_difference_as_percent_of_the_mean_size": 19.2, "mean_absolute_difference_in_changes_between_members_as_percent_of_their_mean_size": 8.4}, "ωB97M(2) against ωB97M-V": {"on_each_member's_sign": {"agree": 4, "disagree": 0}, "on_each_pair's_order": {"agree": 6, "disagree": 0}, "mean_difference": 0.025, "mean_absolute_difference_as_percent_of_the_mean_size": 1.8, "mean_absolute_difference_in_changes_between_members_as_percent_of_their_mean_size": 2.5}, "CCSD(T) against ωB97M-V": {"on_each_member's_sign": {"agree": 4, "disagree": 0}, "on_each_pair's_order": {"agree": 6, "disagree": 0}, "mean_difference": 3.75, "mean_absolute_difference_as_percent_of_the_mean_size": 13.0, "mean_absolute_difference_in_changes_between_members_as_percent_of_their_mean_size": 10.3}}}, {"quantity": "the saddle point's enthalpy over the separate reactants at 298 K, in kJ/mol", "methods_and_checks": ["Single points, in Gaussian bases, on PBE0-D3(BJ) structures, with shared vibrational and spin–orbit terms. CCSD(T) is in a triple-zeta basis, with MP2's correction to quadruple zeta. A member may never have been made. The check that follows covers only the members that are marked as within it. A check on 9 measured activation energies (of β-hydride elimination from alkyls of B, Al and Ga, and of the decay of SiH4, Si2H6 and GeH4) missed its marks, as only 5 gave a saddle in PBE0. With ωB97M-V added for such saddles, 9 of the same cases give one, and ωB97M-V is off by a mean of 10 kJ/mol (6.3%), and most on Si2H6, whose saddle lies under its products. Its changes between like molecules are 83% off, and too few are clear for a verdict. Any complex of the two reactants isn't calculated here. Where a Lewis acid meets a base such as NH3 or H2O, the barrier from their complex can be higher by 100 kJ/mol or more."], "members": [{"member": "HF, which leaves F on the centre and gives H–NMe2", "note": "The saddle lies below the separate reactants, which first bind to each other.", "ωB97M-V": -3.7, "PBE0-D3(BJ)": -2.8, "r²SCAN-D4": -14.4, "ωB97M(2)": -1.4, "CCSD(T)": 6.6}, {"member": "NH3, which leaves NH2 on the centre and gives H–NMe2", "ωB97M-V": 123.5, "PBE0-D3(BJ)": 111.1, "r²SCAN-D4": 105.7, "ωB97M(2)": 125.8, "CCSD(T)": 128.1}, {"member": "H2O, which leaves OH on the centre and gives H–NMe2", "ωB97M-V": 69.3, "PBE0-D3(BJ)": 63.4, "r²SCAN-D4": 54.5, "ωB97M(2)": 70.5, "CCSD(T)": 75.0}, {"member": "H2S, which leaves SH on the centre and gives H–NMe2", "ωB97M-V": 61.0, "PBE0-D3(BJ)": 49.9, "r²SCAN-D4": 47.8, "ωB97M(2)": 61.6, "CCSD(T)": 63.3}], "agreement": {"margin": 4.0, "all methods": {"on_each_member's_sign": {"agree": 3, "disagree": 1}, "on_each_pair's_order": {"agree": 6, "disagree": 0}}, "PBE0-D3(BJ) against ωB97M-V": {"on_each_member's_sign": {"agree": 3, "disagree": 0, "too_close_to_tell": 1}, "on_each_pair's_order": {"agree": 6, "disagree": 0}, "mean_difference": -7.13, "mean_absolute_difference_as_percent_of_the_mean_size": 11.8, "mean_absolute_difference_in_changes_between_members_as_percent_of_their_mean_size": 11.6}, "r²SCAN-D4 against ωB97M-V": {"on_each_member's_sign": {"agree": 3, "disagree": 0, "too_close_to_tell": 1}, "on_each_pair's_order": {"agree": 6, "disagree": 0}, "mean_difference": -14.1, "mean_absolute_difference_as_percent_of_the_mean_size": 21.9, "mean_absolute_difference_in_changes_between_members_as_percent_of_their_mean_size": 5.9}, "ωB97M(2) against ωB97M-V": {"on_each_member's_sign": {"agree": 3, "disagree": 0, "too_close_to_tell": 1}, "on_each_pair's_order": {"agree": 6, "disagree": 0}, "mean_difference": 1.6, "mean_absolute_difference_as_percent_of_the_mean_size": 2.5, "mean_absolute_difference_in_changes_between_members_as_percent_of_their_mean_size": 1.6}, "CCSD(T) against ωB97M-V": {"on_each_member's_sign": {"agree": 3, "disagree": 0, "too_close_to_tell": 1}, "on_each_pair's_order": {"agree": 6, "disagree": 0}, "mean_difference": 5.72, "mean_absolute_difference_as_percent_of_the_mean_size": 8.9, "mean_absolute_difference_in_changes_between_members_as_percent_of_their_mean_size": 6.4}}}]}